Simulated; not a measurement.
{"material": "amorphous Hf₆₂Zr₂₁Al₁₇ oxide", "family": "amorphous high-κ oxides", "design": {"base": "Hf", "second": "Al", "second_percent": 17, "third": "Zr", "third_percent": 21, "fourth": null, "fourth_percent": 0, "nitrogen": 0}, "nominal_atomic_percent": {"Al": 5.83, "Hf": 21.27, "O": 65.69, "Zr": 7.2}, "method": "One cell of this glass, which learned potentials quenched from the melt and DFT then relaxed. One cell's values scatter about the glass's. Springs kept the hot anions from pairing. So fast a quench leaves more disorder than a real glass has, and the composition may really crystallise or unmix. VASP then calculated the cells in r²SCAN+rVV10 at one k-point, without spin. A cell counts as relaxed if no force is over 0.15 eV/Å. A learned potential proposes how the ions follow a strain or a field, and directions in which it slides are pinned. That can leave one cell's modulus a fifth too high. The moduli are Voigt's averages, an upper bound. Neighbours are counted within 1.32 times the cation's usual distance to its three nearest anions, and their means are over the cations. The mean bond length averages each kind of bond's median. The formation energy is from the elements' crystals and molecules, whose runs had their own cutoff and k-meshes, with no correction. The electrons' responses are plain r²SCAN's. The spectrum is of independent electrons on a finer mesh, with the empty bands raised by HSE06's shift. Tauc's line is fitted where α is 30,000 to 200,000 per cm, and no gap is given where it ends well below the cells' lowest transitions. The index is at 633 nm, from ε∞ in a finite field, with that spectrum's dispersion.", "check_against_measurements": {"summary": "Against measurements on dense films and bulk glasses of oxides and oxynitrides, this method's mean error, and its root-mean-square error in a change, were: density 1% low and 5% (45 cases); Young's modulus 18% low and 21% (29 cases); index 1% high and 3% (34 cases); dielectric constant κ 3% low and 37% (76 cases); Tauc gap 13% low and 23% (31 cases, and 1 with no value). Over amorphous materials of all sorts, they were 1% high and 2% for 50 bond lengths, and 1% high and 13% for 53 coordination numbers. No formation energy or thermal conductivity was compared.", "properties": {"density": {"bar": "met", "least_change_taken_as_resolved": "12%"}, "Young's modulus": {"bar": "missed, with an error in a change of 21% (23% among films), against a bar of 11% and 64% for predicting no change", "least_change_taken_as_resolved": "26%"}, "refractive index": {"bar": "missed, with an error in a change of 4.1% among films, against a bar of 3.5% and 19% for predicting no change", "least_change_taken_as_resolved": "7%"}, "dielectric constant κ": {"bar": "missed, with an error in a change of 37% (45% among films), against a bar of 15% and 90% for predicting no change", "least_change_taken_as_resolved": "57%"}, "Tauc gap": {"bar": "missed, with an error in a change of 23%, against a bar of 9% and 39% for predicting no change", "least_change_taken_as_resolved": "26%"}, "mean bond length": {"bar": "missed, with an error in a change of 2.7% among films, against a bar of 2% and 22% for predicting no change", "least_change_taken_as_resolved": "4%"}, "mean coordination number": {"bar": "missed, with an error in a change of 13% (15% among films), against a bar of 10% and 69% for predicting no change", "least_change_taken_as_resolved": "17%"}}}, "atoms_in_the_cell": {"Al": 6, "Hf": 21, "O": 65, "Zr": 7}, "density_g_per_cm3": 7.943, "youngs_modulus_gpa": 154.711, "mean_coordination": 6.176, "mean_bond_length_angstrom": 2.086, "formation_energy_ev_per_atom": -3.645, "static_dielectric_constant": 17.514, "refractive_index": 2.078, "tauc_gap_ev": 5.384, "bulk_modulus_gpa": 153.372, "shear_modulus_gpa": 58.08, "electronic_dielectric_constant": 4.196, "hse06_gap_between_levels_at_gamma_ev": 5.201, "failures": [], "structure_from_the_learned_potential": {"cubic_cell_side_angstrom": 10.548, "positions_angstrom": {"Al": [[9.841, 4.626, 1.248], [6.004, 7.214, 5.045], [5.411, 6.78, 2.074], [9.784, 3.065, 5.246], [2.284, 3.755, 9.148], [10.491, 0.349, 3.412]], "Hf": [[7.416, 10.494, 5.855], [1.255, 5.707, 6.332], [7.414, 4.32, 2.88], [5.805, 5.289, 8.101], [9.697, 9.21, 0.432], [2.926, 6.211, 3.655], [7.485, 9.336, 2.908], [5.167, 1.795, 8.436], [8.543, 3.819, 8.522], [4.843, 1.608, 2.993], [0.041, 7.126, 2.729], [6.48, 2.998, 5.605], [3.1, 3.057, 6.153], [10.505, 8.788, 6.232], [2.697, 0.161, 5.463], [0.042, 6.328, 9.366], [7.714, 1.671, 0.592], [5.497, 9.796, 0.288], [4.713, 8.705, 7.646], [4.8, 4.081, 0.683], [0.539, 1.53, 0.43]], "O": [[6.324, 5.397, 1.538], [9.474, 4.708, 10.034], [6.191, 1.115, 4.605], [1.823, 5.31, 9.857], [1.393, 10.061, 7.304], [9.414, 2.659, 6.937], [3.6, 10.294, 3.666], [9.136, 5.393, 2.757], [5.608, 3.604, 3.939], [6.079, 2.766, 1.547], [10.479, 6.36, 0.899], [10.367, 4.72, 5.287], [1.423, 1.939, 6.401], [5.715, 8.157, 9.478], [6.199, 1.0, 9.926], [1.375, 1.102, 2.366], [5.996, 8.376, 1.808], [4.299, 0.48, 1.425], [4.949, 3.699, 6.927], [7.767, 9.548, 10.38], [9.296, 10.393, 6.792], [7.428, 4.51, 6.782], [2.293, 4.413, 7.487], [8.175, 3.263, 4.541], [4.883, 6.825, 3.768], [6.611, 9.475, 7.375], [6.516, 3.575, 9.192], [3.846, 3.003, 9.612], [6.765, 1.567, 7.072], [1.137, 2.429, 9.176], [8.805, 10.401, 4.101], [3.841, 9.249, 6.037], [9.426, 7.933, 9.427], [0.627, 3.38, 1.284], [1.257, 8.053, 10.218], [3.891, 5.948, 1.547], [9.021, 2.059, 9.518], [9.414, 0.649, 1.308], [0.732, 7.34, 7.461], [1.271, 5.29, 2.9], [0.048, 10.468, 9.506], [3.175, 7.802, 8.55], [7.25, 6.053, 4.535], [8.814, 8.163, 2.074], [10.188, 7.291, 4.804], [6.757, 0.346, 1.932], [4.199, 10.328, 8.921], [2.537, 4.45, 4.81], [2.093, 7.742, 2.689], [4.552, 5.534, 9.646], [3.925, 1.329, 6.847], [3.527, 3.22, 2.025], [7.448, 6.138, 8.759], [0.886, 9.993, 4.744], [2.108, 0.282, 0.202], [8.513, 3.316, 1.503], [3.188, 2.033, 4.351], [6.692, 8.832, 4.72], [2.359, 6.978, 5.357], [0.377, 9.355, 2.17], [3.638, 8.708, 0.586], [5.522, 6.898, 6.737], [8.626, 7.801, 6.749], [0.067, 2.144, 4.045], [9.909, 5.284, 7.667]], "Zr": [[8.755, 6.0, 5.865], [2.121, 9.589, 9.198], [2.553, 9.793, 2.043], [0.031, 1.221, 7.789], [7.591, 8.169, 8.698], [3.09, 6.882, 10.371], [1.705, 3.206, 3.074]]}}, "structure_relaxed_by_dft": {"cubic_cell_side_angstrom": 10.532, "positions_angstrom": {"Al": [[9.825, 4.633, 1.242], [5.996, 7.202, 5.038], [5.407, 6.768, 2.07], [9.773, 3.038, 5.243], [2.274, 3.76, 9.144], [10.461, 0.343, 3.391]], "Hf": [[7.411, 10.475, 5.856], [1.256, 5.708, 6.307], [7.407, 4.315, 2.882], [5.793, 5.27, 8.085], [9.668, 9.178, 0.434], [2.929, 6.209, 3.648], [7.453, 9.332, 2.911], [5.156, 1.789, 8.427], [8.527, 3.823, 8.504], [4.84, 1.596, 2.989], [0.05, 7.122, 2.73], [6.456, 2.992, 5.595], [3.076, 3.057, 6.15], [10.493, 8.768, 6.229], [2.683, 0.168, 5.456], [0.049, 6.322, 9.346], [7.703, 1.672, 0.601], [5.493, 9.781, 0.271], [4.71, 8.688, 7.623], [4.795, 4.072, 0.691], [0.538, 1.531, 0.433]], "O": [[6.32, 5.389, 1.537], [9.495, 4.684, 10.006], [6.183, 1.112, 4.59], [1.817, 5.301, 9.868], [1.387, 10.049, 7.293], [9.386, 2.653, 6.934], [3.617, 10.3, 3.658], [9.13, 5.386, 2.765], [5.588, 3.605, 3.93], [6.074, 2.763, 1.547], [10.415, 6.392, 0.885], [10.364, 4.685, 5.269], [1.396, 1.943, 6.39], [5.703, 8.122, 9.463], [6.203, 0.998, 9.911], [1.378, 1.091, 2.362], [5.974, 8.37, 1.807], [4.295, 0.479, 1.41], [4.932, 3.69, 6.925], [7.74, 9.512, 10.381], [9.283, 10.374, 6.791], [7.402, 4.502, 6.77], [2.285, 4.417, 7.483], [8.162, 3.26, 4.547], [4.878, 6.82, 3.761], [6.611, 9.449, 7.371], [6.505, 3.561, 9.173], [3.836, 3.002, 9.6], [6.746, 1.557, 7.06], [1.133, 2.432, 9.167], [8.786, 10.381, 4.104], [3.844, 9.25, 6.016], [9.422, 7.935, 9.39], [0.62, 3.38, 1.292], [1.266, 8.028, 10.19], [3.891, 5.937, 1.546], [9.009, 2.051, 9.513], [9.406, 0.649, 1.331], [0.745, 7.333, 7.461], [1.263, 5.301, 2.881], [0.046, 10.448, 9.513], [3.179, 7.79, 8.528], [7.228, 6.033, 4.518], [8.79, 8.157, 2.106], [10.208, 7.251, 4.813], [6.74, 0.362, 1.932], [4.213, 10.31, 8.898], [2.527, 4.46, 4.8], [2.104, 7.739, 2.679], [4.547, 5.517, 9.63], [3.901, 1.331, 6.843], [3.515, 3.213, 2.026], [7.455, 6.096, 8.754], [0.879, 9.972, 4.728], [2.113, 0.294, 0.193], [8.503, 3.326, 1.492], [3.17, 2.037, 4.356], [6.675, 8.817, 4.721], [2.363, 6.991, 5.345], [0.376, 9.331, 2.15], [3.624, 8.709, 0.555], [5.518, 6.878, 6.728], [8.616, 7.779, 6.716], [0.056, 2.127, 4.025], [9.888, 5.292, 7.631]], "Zr": [[8.752, 5.967, 5.831], [2.121, 9.571, 9.187], [2.561, 9.792, 2.037], [0.016, 1.215, 7.796], [7.582, 8.129, 8.681], [3.101, 6.872, 10.348], [1.699, 3.205, 3.072]]}}, "run_times": ["melt and quench on the learned potential PET-MAD-S 1.6 (with VASP's single points, to correct its pressure), 6 runs (97 to 99 atoms): 5,259 to 10,462 s each on 4 vCPUs (AMD EPYC).", "r²SCAN+rVV10 relaxation in VASP, 6 runs (97 to 99 atoms): 235 to 561 s each on 16 vCPUs (AMD EPYC, Intel Xeon).", "r²SCAN response to a field in VASP, 4 runs (99 atoms): 1,189 to 1,551 s each on 16 vCPUs (AMD EPYC, Intel Xeon).", "r²SCAN+rVV10 force constants in VASP, 4 runs (99 atoms): 326 to 1,292 s each on 16 vCPUs (AMD EPYC, Intel Xeon).", "r²SCAN+rVV10 elastic constants in VASP, 6 runs (97 to 99 atoms): 775 to 1,375 s each on 16 vCPUs (AMD EPYC, Intel Xeon).", "HSE06 levels in VASP, 4 runs (99 atoms): 188 to 300 s each on 16 vCPUs (AMD EPYC, Intel Xeon).", "r²SCAN optical spectrum in VASP, 4 runs (99 atoms): 513 to 1,183 s each on 16 vCPUs (AMD EPYC, Intel Xeon)."]}